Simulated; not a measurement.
{"step": "Ru(CH2CHCHCH2)(CO)3* → Ru(CH2CHCHCH2)(CO)2* + CO*", "covered_by": "CO*, 12 in the cell, or 7.5 a nm²", "face": "Ru(0001)", "about": "Part of a network of reactions for the thermal atomic layer deposition of Ru on itself. The slab was cut from the crystal at rev-vdW-DF2's lattice (a = 2.711, c = 4.276 Å), and is 6.4 Å thick, with its lowest 50% of atoms held. In rev-vdW-DF2's tests of this slab with Cl, CO and an adatom, a finer k-mesh than the energies' moved an energy of adsorption by up to 0.01 eV (0.5%), a wider cell (where the site was the same) by 0.01 eV (0.6%), and more held layers by 0.07 eV (3.3%), where the percentages are of those energies' mean size.", "method": "Plane-wave PAW DFT in our DFT code. rev-vdW-DF2 made the structures and vibrations, from starts that learned potentials proposed, and r²SCAN+rVV10, optB88-vdW and RPBE are single points on those structures. optB88-vdW is close kin to rev-vdW-DF2, so their agreement shows little. RPBE has no dispersion, so it binds large fragments too weakly, to the slab and to each other. A star marks what is adsorbed. Energies are electronic, with no zero-point energy unless they say so. PET-MAD ran with D3 dispersion. The slab is Ru100, with its lowest 50 atoms held, in a cell of 1.59 nm² by 25 Å, with a dipole correction. Its k-mesh is 2×2 shifted for structures and 3×3 shifted for energies, which are extrapolated from a Gaussian smearing of 0.2 eV. Each energy had a search for lower electronic states. rev-vdW-DF2's also tested for a magnet, and the other methods have spin only where it found one. In a bond or a structure the slab's atoms are marked (s) and the layer's (l), and z is from the slab's highest atom under the layer alone. Atoms count as bonded within 1.22 times the sum of their covalent radii plus 0.1 Å, and hollows of different stacking aren't told apart. Wavenumbers are with the slab held still, so by the reduced mass the stretch of a bond to one of its atoms is too low, by up to about half where that atom is much the lighter. The layer is held still too, so the stretch of a heavy atom's bond to one of its light atoms can be several times too low. The layer's copies are spectators, and whatever the equation names is added to them. Every structure has that same count, which stay whole on the slab but are arranged anew, and its energy is taken against the layer alone, as its own search arranged it, which needn't be the lowest way. What is added can squeeze the spectators into the rest of a small cell, which can cost more than on a wide face at this coverage. Only a metal atom that is added, bare or in a complex, may bond to spectators, and not if one of its ligands is their like. Any other bond to one counts as another species, and so as another step. Whether such a layer would form, or last at a process's temperature, isn't tested here. Each reactant and product is at its lowest found, in a cell of its own with the whole layer. But Ru(CH2CHCHCH2)(CO)3* was sought by landing the free molecule, so a lower form may lie behind a barrier. A path may pass through such a form, and the values still count from the given one.", "the_layer_alone_in_rev-vdW-DF2": {"copies_by_their_bonds": {"C to 1 Ru": 9, "C to 3 Ru": 3}}, "search": "The learned potential PET-MAD began 18 scans and 40 guesses with the bonds half made, tried tops in 96 further arrangements of the spectators, and refined the lowest. DFT tried 3 of its lowest paths, and a lower one may exist. Moves between sites, of the spectators too, are taken to be faster than the step.", "known_errors": ["Against 15 barriers of small molecules on Ru, Rh, Ir and NiAl, derived from measurements (three are those of functionals that match molecular beams, one of them RPBE), the mean absolute error was 0.41 eV (46% of the mean size) in rev-vdW-DF2, 0.50 (55%) in r²SCAN+rVV10, 0.35 (39%) in optB88-vdW and 0.16 (18%) in RPBE. On average rev-vdW-DF2 put the 7 from the gas 0.56 eV (77%) too low, the 5 splittings on the surface 0.29 eV (31%) too low and the 3 recombinations 0.28 eV (22%) too high. In rev-vdW-DF2, 29 differences between them of over 0.2 eV (0.87 on average) were 58% off, and 86% had the right sign. So rev-vdW-DF2 missed our pass mark (0.2 eV and 25%, with differences under 50% off and 85% right in sign). RPBE met it. Trends between faces are barely tested. No measured case had a halogen, a precursor or a large ligand, or was on Mo or a silicide.", "In all 26 whole reactions that were checked against tabulated enthalpies (of metal halides, carbonyls and RuO₄), all four methods put the way from the gaseous precursor to the film too far uphill, by a mean 1.6 to 1.9 eV a molecule (47% to 57% of the mean size). Their spread doesn't show this error, and how it's shared among the steps is unknown.", "That check is of clean faces. Among spectators only two values were checked, water's binding among O on Ru and CO's barrier to burning among O on Rh (with 0.44 of a layer, against the measured 0.5), and the mean absolute error was 0.18 eV (20% of the mean size) in rev-vdW-DF2, 0.33 (37%) in r²SCAN+rVV10, 0.18 (21%) in optB88-vdW and 0.27 (30%) in RPBE. These are too few for a pass.", "A lower arrangement may exist. A fragment that is no step's reactant has seldom had such a start.", "Of 161 random states and tops on covered faces, a search twice as long from another seed found one lower by over 0.1 eV for 29 (18%), by 1.12 eV at most, and only a higher one for 25. It found one for 1 of the 2 that had none.", "In 14 random cases with no spin in the narrower cells, VASP's r²SCAN+rVV10 gave the saddles' heights over their two ends within 0.008 eV of this program's on average (1.0% of their mean size), and 0.04 eV at worst."], "outcome": "The top is a saddle that was converged on DFT's forces, with a negative curvature along its mode. DFT relaxations from its two sides gave the structures before and after it. Those could stop at 0.05 eV/Å, so either may be a shelf and no true minimum.", "top_above_the_reactants_eV": {"covered": {"rev-vdW-DF2": 0.03, "r²SCAN+rVV10": 0.04, "optB88-vdW": 0.0, "RPBE": -0.04, "range": "0.08 eV, of values near zero (0.04 eV without RPBE)"}, "clean": {"r²SCAN+rVV10": 0.76, "RPBE": 0.67}}, "top_above_the_free_molecule_eV": {"covered": {"rev-vdW-DF2": -3.12, "r²SCAN+rVV10": -3.7, "optB88-vdW": -2.83, "RPBE": 0.74, "range": "4.44 eV, 171% of their mean size (0.87 eV without RPBE)", "signs": "differ, but only by RPBE's"}, "clean": {"rev-vdW-DF2": -3.53, "r²SCAN+rVV10": -4.12, "optB88-vdW": -3.3, "RPBE": -0.94}}, "rise_of_the_top_from_the_clean_face_eV": {"r²SCAN+rVV10": 0.43, "optB88-vdW": 0.47, "RPBE": 1.67, "signs": "agree"}, "entrance": "PET-MAD pressed the molecule through the layer onto the slab and lifted it off in several ways, and DFT relaxed only the highest point of the lowest one or two, with the height of its centre held and springs that keep its bonds from stretching far, which can raise it. A point whose layer then moved by over 0.8 Å is passed over, so the easiest way in may be lower. It lay 5.7 Å from the slab, and at -0.17 eV against the free molecule in rev-vdW-DF2. So no clear barrier over the gas was seen, but the potential may hide one further in. The layer moved by up to 0.3 Å in that relaxation, so a point further in may lie higher.", "rates": {"about": "By transition-state theory, at kT/h over the highest in free energy of the top and the two sides, with no tunnelling, diffusion or count of equivalent paths. Where two fragments meet, a constant is per site, and is to be multiplied by both coverages. The adsorbate's atoms vibrate harmonically on a rigid slab, with imaginary modes and those under 50 cm⁻¹ raised to that, which understates the entropy of what is loosely bound. They leave out the layer's own vibrations and the entropy of its arrangements. The products apart have no energy here, so no rise to them is counted.", "°C": [200, 300, 400], "forward": {"rev-vdW-DF2_zero_point_change_to_the_top_eV": -0.01, "rev-vdW-DF2_prefactor_over_the_top_at_300_°C_per_s": "5.2e+12", "log10_rate_constant_per_s": {"rev-vdW-DF2": [12.4, 12.5, 12.5], "r²SCAN+rVV10": [12.3, 12.4, 12.5], "optB88-vdW": [12.7, 12.7, 12.8], "RPBE": [13.0, 13.1, 13.1], "range": [0.7, 0.7, 0.6], "range_without_RPBE": [0.4, 0.3, 0.3]}}, "from_the_gas": {"about": "Of an ideal gas that is trapped at every collision, and then either leaves or takes this step, on 15 sites a nm². It assumes a free way to where the path begins, which may be a ready hole in the layer, so the real chance may be orders of magnitude lower.", "collisions_per_site_and_s_at_10_Pa": [5200.0, 4700.0, 4400.0], "log10_chance_per_collision_if_the_way_in_is_free": {"rev-vdW-DF2": [0.0, 0.0, 0.0], "r²SCAN+rVV10": [0.0, 0.0, 0.0], "optB88-vdW": [0.0, 0.0, 0.0], "RPBE": [-16.6, -15.0, -13.9], "range": [16.6, 15.0, 13.9], "range_without_RPBE": [0.0, 0.0, 0.0]}}}, "in_rev-vdW-DF2": {"apart": {"Ru(CH2CHCHCH2)(CO)3*": "Ru to 3 Ru; C to 3 Ru (×3); O to 1 Ru (×3)"}, "along_the_path": {"before": {"eV_against_the_top_on_the_structures_mesh": -0.03, "parting_Ru1–C14_Å": 2.23, "bonded": "Ru to 3 Ru; C to 3 Ru (×3); O to 1 Ru (×3)"}, "top": {"eV_against_the_top_on_the_structures_mesh": 0.0, "parting_Ru1–C14_Å": 2.51, "bonded": "Ru to 3 Ru; C to 3 Ru (×3); O to 1 Ru (×2)"}, "after": {"eV_against_the_top_on_the_structures_mesh": -0.3, "parting_Ru1–C14_Å": 3.7, "bonded": "Ru to 3 Ru; C to 3 Ru (×3); O to 1 Ru (×2)"}}, "at_the_top": {"bonds_to_the_slab_Å": {"Ru1–Ru(s)": [2.66, 2.71, 2.89], "C12–Ru(s)": [2.17, 2.24, 2.3], "O13–Ru(s)": [2.2], "C14–Ru(s)": [1.99, 2.25, 2.32], "C16–Ru(s)": [2.16, 2.21, 2.26], "O17–Ru(s)": [2.18]}, "own_bonds_Å": {"Ru1–C2": 2.21, "Ru1–C5": 2.19, "C2–C5": 1.42, "Ru1–C7": 2.23, "C5–C7": 1.43, "Ru1–C9": 2.29, "C7–C9": 1.41, "Ru1–C12": 1.97, "C12–O13": 1.24, "Ru1–C14": 2.51, "C14–O15": 1.2, "Ru1–C16": 2.02, "C16–O17": 1.24}, "bader_charge_e": -0.94, "bader_charges_e": {"Ru1": 0.65, "C2": -0.09, "C5": -0.08, "C7": -0.07, "C9": -0.12, "C12": 0.46, "O13": -1.06, "C14": 0.56, "O15": -1.06, "C16": 0.42, "O17": -1.05}, "work_function_eV": {"the_layer_alone": 6.45, "with_it": 5.86}, "wavenumbers_cm-1": "46 88 110 122 138 142 165 191 193 221 227 285 300 306 343 352 362 369 395 400 422 425 437 462 481 530 624 756 806 905 926 929 992 993 1049 1054 1175 1219 1369 1425 1445 1468 1475 1482 1650 3054 3062 3090 3103 3148 3151", "to_the_nearest_spectators_Å": ["H10–O(l) 2.64", "O13–C(l) 2.75", "C14–C(l) 2.78"], "structure_Å": "Ru1 0.00 0.00 2.20; C2 -1.20 0.45 4.00; H3 -2.28 0.27 3.93; H4 -0.93 1.46 4.30; C5 -0.35 -0.65 4.26; H6 -0.74 -1.66 4.42; C7 1.06 -0.44 4.11; H8 1.73 -1.30 4.14; C9 1.53 0.82 3.70; H10 2.57 0.90 3.40; H11 1.05 1.74 4.03; C12 -0.23 1.84 1.55; O13 -0.32 2.98 2.03; C14 1.08 -2.16 1.52; O15 1.02 -2.91 2.46; C16 -1.77 -0.71 1.53; O17 -2.80 -1.20 2.03; Ru(s) -0.44 -1.37 -0.04; Ru(s) -1.77 1.01 0.15; Ru(s) 0.96 1.08 -0.10; Ru(s) -0.42 3.42 -0.12; Ru(s) 0.91 -3.69 -0.12; Ru(s) 2.24 -1.28 0.17; Ru(s) -3.18 -1.35 -0.11; O(l) 4.95 1.67 2.54; C(l) 2.37 3.50 1.81; C(l) 3.72 -1.26 1.56"}}, "notes": ["Ru(CH2CHCHCH2)(CO)3* is bound differently on the clean face (Ru to 3 Ru; C to 1 Ru (×3); C to 3 Ru (×2); H to 1 Ru), so the two faces' values are of unlike states.", "The two faces' tops are bound in unlike ways, so their difference includes a change of path.", "Where a top lies below the reactants or the products, the barrier is only the rise to the higher of those.", "In RPBE the reactant lies above the free molecule at this structure, so barriers and rates from that state mean little there."], "doubts": ["Some of these results are doubtful; see the notes after them."], "notes_on_the_results": {"doubts": ["Ru(CH2CHCHCH2)(CO)3* on the clean face has a ligand that touches its Ru only by another atom than the usual C, which is 2.66 Å away.", "On a rigid slab the saddle has no imaginary mode, so its lowest one is left out of the rates."]}, "run_times": ["a search for a fragment's layers with the learned potential PET-MAD (162 atoms): 6,387 s on 16 vCPUs (Intel Xeon).", "anneals by molecular dynamics, and relaxations with a learned potential, and not DFT (124 atoms): 108 s on one shared H100.", "relaxations with a learned potential, and not DFT (124 atoms): 2 s on one shared H100.", "rev-vdW-DF2 relaxation of a slab in our DFT code, 4 runs (124 atoms): 232 to 694 s each on 16 vCPUs (AMD EPYC).", "rev-vdW-DF2 single point on a slab in our DFT code, with a search for lower electronic states, 3 runs (124 to 141 atoms): 62 to 3,045 s each on 16 vCPUs (AMD EPYC, Intel Xeon).", "a search for a fragment's poses with the learned potential PET-MAD (117 atoms): 2,322 s on 16 vCPUs (AMD EPYC).", "a search for a step's saddles with the learned potential PET-MAD, 2 runs (117 to 141 atoms): 2,323 to 2,780 s each on 16 vCPUs (AMD EPYC).", "a search for a fragment's poses among spectators with the learned potential PET-MAD (141 atoms): 1,876 s on 16 vCPUs (AMD EPYC).", "rev-vdW-DF2 search for a saddle and its ends in our DFT code, with the learned potential PET-MAD choosing the steps (141 atoms): 1,932 s on 16 vCPUs (AMD EPYC).", "r²SCAN+rVV10 single point on a slab in our DFT code, with a search for lower electronic states, 2 runs (124 to 141 atoms): 342 to 1,766 s each on 16 vCPUs (AMD EPYC, Intel Xeon).", "optB88-vdW single point on a slab in our DFT code, with a search for lower electronic states, 2 runs (124 to 141 atoms): 107 to 126 s each on 16 vCPUs (AMD EPYC).", "RPBE single point on a slab in our DFT code, with a search for lower electronic states, 2 runs (124 to 141 atoms): 138 to 328 s each on 16 vCPUs (Intel Xeon).", "rev-vdW-DF2 force constants of an adsorbate by finite differences in our DFT code, 3 runs (141 atoms): 1,054 to 1,749 s each on 16 vCPUs (AMD EPYC)."]}